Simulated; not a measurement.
{"formula": "Cs2PdAs2", "space_group": "Cmcm", "property": "electronic permittivity and Born charges", "method": {"name": "HSE06 perturbation theory, with the ions held, on the structure from r²SCAN+rVV10", "program": "dft", "known_error": "In our tests of HSE06 on 19 crystals without moments, the electronic permittivity was typically 2% from the measured one, and at worst 35% too low."}, "notes": ["The indices and the reflectance, at normal incidence, hold well below the gap and above the vibrations, and the polarisability is by Clausius and Mossotti's relation. A single permittivity is a mean over directions, and the single index and the reflectance follow from the mean electronic permittivity. The principal indices are listed lowest first, and the birefringence is their spread.", "Tensors have x along a and y in the plane of a and b, and a Born tensor is that of the atom at its site's listed position, with a row for each direction of the field. An element's sites are numbered in the structure's order.", "The structure's stability wasn't tested in HSE06."], "caution": "Some of these results are doubtful; see the notes after them.", "values": {"electronic_permittivity": 6.75, "refractive_index": 2.6, "principal_refractive_indices": [2.349, 2.409, 2.987], "birefringence": 0.638, "reflectance_below_the_gap": 0.197, "electronic_polarisability_Å3_per_formula_unit": 26.0, "electronic_permittivity_tensor": [[5.52, 0, 0], [0, 5.8, 0], [0, 0, 8.92]], "born_charges_e": [{"site": "Cs1", "mean": 1.4, "tensor": [[0.85, 0, 0], [0, 1.85, 0], [0, 0, 1.51]]}, {"site": "Cs2", "mean": 1.4, "tensor": [[1.93, 0, 0], [0, 0.94, 0], [0, 0, 1.35]]}, {"site": "Pd", "mean": -0.33, "tensor": [[-0.18, 0, 0], [0, -0.4, -0.68], [0, -0.12, -0.41]]}, {"site": "As", "mean": -1.24, "tensor": [[-1.3, 0.57, 0], [1.62, -1.19, 0], [0, 0, -1.22]]}]}, "structure": {"cell": {"a": 6.997, "b": 14.956, "c": 6.332}, "sites": [["Cs", "4c", 0, 0.2081, 0.25], ["Cs", "4c", 0, 0.5893, 0.25], ["Pd", "4a", 0, 0, 0], ["As", "8g", 0.1714, 0.8979, 0.25]], "relaxed_in": "r²SCAN+rVV10", "starting_structure": "a calculated one from the Materials Project"}, "ground_state": {"method": "r²SCAN+rVV10", "program": "dft", "energy_above_hull_meV_per_atom": 0, "magnetic_order": "none"}, "notes_on_the_results": {"notes": ["Where the gap without exact exchange is narrow or closed, as it is here, HSE06's electronic permittivity can be far off.", "The remaining notes are on the crystal's structure and ground state.", "At its size, the gap in r²SCAN+rVV10 is typically 20 to 40% too narrow, by our tests, and can be under half the real one."]}, "run_times": {"this_property": ["HSE06 single point (10 atoms, 36 k-points): 26 s on 16 vCPUs (AMD EPYC).", "HSE06 DFPT permittivity and Born charges with their ground state (10 atoms, 36 k-points, further k-points of its own for the field's response): 2.4 min on 32 vCPUs (AMD EPYC).", "Together these used 85 vCPU-minutes."]}}